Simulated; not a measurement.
{"formula": "C26H22N6", "space_group": "P-1", "property": "Bader charges", "method": {"name": "r²SCAN+rVV10, with Bader's analysis of the density", "program": "our DFT code", "known_error": "In our tests on over 100 crystals, our DFT code's and VASP's mean charges of an element differed by 0.01 e in the median, and by about 0.3 e at most, in perchlorates, where our DFT code's match a calculation with all the electrons."}, "notes": ["Sites are numbered by element in the order of the structure's list, and are given only where an element's atoms differ by 0.05 e or more.", "A Bader charge is not an oxidation state: in a salt it's usually smaller, and in an alloy it also counts how the atoms share the space.", "Our own script averages the atoms' charges, and gives any maximum of the density on a bond between two like atoms of a non-metal or metalloid to those atoms.", "The remaining notes are on the crystal's structure and ground state.", "In a crystal of molecules, the gap in r²SCAN+rVV10 was typically 35 to 45% narrower than by G₀W₀ in our tests."], "values": {"mean_charges_e": {"C": 0.17, "H": 0.06, "N": -0.96}, "charges_of_unlike_sites_e": {"C1": -0.05, "C2": -0.05, "C3": -0.01, "C4": -0.01, "C5": -0.02, "C6": 0.54, "C7": 0.62, "C8": -0.02, "C9": -0.05, "C10": 1.04, "C11": 0.33, "C12": -0.03, "C13": -0.04, "N1": -0.71, "N2": -1.3, "N3": -0.89}, "mean_basin_volumes_Å3": {"C": 9.7, "H": 6.3, "N": 13.8}}, "structure": {"cell": {"a": 5.501, "b": 7.764, "c": 11.705, "alpha": 97.44, "beta": 103.01, "gamma": 91.71}, "sites": [["C", "2i", 0.0212, 0.3976, 0.1832], ["C", "2i", 0.0239, 0.3078, 0.2789], ["C", "2i", 0.018, 0.0865, 0.8629], ["C", "2i", 0.0164, 0.9837, 0.5602], ["C", "2i", 0.1324, 0.9223, 0.3708], ["C", "2i", 0.1501, 0.8829, 0.2505], ["C", "2i", 0.1939, 0.8614, 0.6039], ["C", "2i", 0.1922, 0.7842, 0.7129], ["C", "2i", 0.195, 0.6077, 0.9061], ["C", "2i", 0.3223, 0.8285, 0.4329], ["C", "2i", 0.3637, 0.3722, 0.6264], ["C", "2i", 0.4092, 0.7872, 0.802], ["C", "2i", 0.4093, 0.7018, 0.8991], ["H", "2i", 0.0006, 0.046, 0.1174], ["H", "2i", 0.0264, 0.8247, 0.0656], ["H", "2i", 0.1877, 0.4722, 0.1789], ["H", "2i", 0.1943, 0.3087, 0.3472], ["H", "2i", 0.2131, 0.1116, 0.8606], ["H", "2i", 0.1973, 0.5405, 0.9819], ["H", "2i", 0.2129, 0.3233, 0.5503], ["H", "2i", 0.2902, 0.3938, 0.7055], ["H", "2i", 0.4446, 0.4947, 0.6108], ["H", "2i", 0.4237, 0.2915, 0.0304], ["H", "2i", 0.4244, 0.1406, 0.2047], ["N", "2i", 0.3425, 0.7843, 0.244], ["N", "2i", 0.3545, 0.7945, 0.5441], ["N", "2i", 0.45, 0.755, 0.3547]], "relaxed_in": "r²SCAN+rVV10", "starting_structure": "a measured one from the Crystallography Open Database"}, "ground_state": {"method": "r²SCAN+rVV10", "program": "our DFT code", "energy_above_hull_meV_per_atom": 201, "magnetic_order": "none"}, "notes_on_the_results": {"notes": ["The remaining notes are on the crystal's structure and ground state.", "Its volume ends 10% smaller than in the measured structure from which it began. The calculation leaves out thermal and zero-point expansion."]}, "run_times": {"this_property": ["Our DFT code, r²SCAN+rVV10 single point with Bader charges (54 atoms, 96 k-points): 40 s on 16 vCPUs (AMD EPYC)."]}}